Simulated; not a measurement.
{"series": "Ions by the loss of Cl from RuClₙBr, in the gas", "what_changes": "the number of Cl ligands, n", "about": "These values are gathered from the members' own records, and the series may have further members that aren't given here. A pair of members is compared in the methods that have both. The methods disagree on it if two put it in opposite orders, each by more than any stated margin, and it's otherwise too close to tell if one is within that margin. Signs are counted likewise. A percentage is null where the mean size is within the margin. Agreement between methods doesn't show that they're right.", "quantities": [{"quantity": "the threshold at 0 K of dissociative attachment, with the electron on what is lost, in eV", "methods_and_checks": ["A threshold is the least energy that an electron has to bring for the parts at rest, with no barrier or resonance calculated, and a negative one means that the step gives out energy. Single points in PySCF, in a triple-zeta basis with diffuse functions (quadruple zeta for CCSD(T)), on ωB97X-D3(BJ) structures, with a shared spin–orbit shift and, unless the value is vertical, zero-point energy. A member may never have been made. Each ion has the lowest form that any start reached. Other isomers weren't searched for, and may lie lower. Thresholds of attachment aren't checked against measurements."], "members": [{"member": "e⁻ + RuClBr → RuBr + Cl⁻", "ωB97M-V": 0.14, "PBE0-D3(BJ)": 0.39, "r²SCAN-D4": 0.57, "B2GP-PLYP-D3(BJ)": 0.31, "CCSD(T)": 0.43}, {"member": "e⁻ + RuCl2Br → RuClBr + Cl⁻", "ωB97M-V": -1.21, "PBE0-D3(BJ)": -0.99, "r²SCAN-D4": -0.7, "B2GP-PLYP-D3(BJ)": -0.98, "CCSD(T)": -1.08}, {"member": "e⁻ + RuCl3Br → RuCl2Br + Cl⁻", "note": "The methods disagree on the spin of RuCl3Br: the quintet is lower in r²SCAN-D4, by up to 0.02 eV. The relaxed RuCl3Br is taken as the singlet in every method.", "ωB97M-V": -1.21, "PBE0-D3(BJ)": -1.09, "r²SCAN-D4": -0.96, "B2GP-PLYP-D3(BJ)": -0.86, "CCSD(T)": -1.13}], "agreement": {"margin": 0.05, "all methods": {"on_each_member's_sign": {"agree": 3, "disagree": 0}, "on_each_pair's_order": {"agree": 2, "disagree": 1}}, "PBE0-D3(BJ) against ωB97M-V": {"on_each_member's_sign": {"agree": 3, "disagree": 0}, "on_each_pair's_order": {"agree": 2, "disagree": 0, "too_close_to_tell": 1}, "mean_difference": 0.197, "mean_absolute_difference_as_percent_of_the_mean_size": 23.0, "mean_absolute_difference_in_changes_between_members_as_percent_of_their_mean_size": 9.6}, "r²SCAN-D4 against ωB97M-V": {"on_each_member's_sign": {"agree": 3, "disagree": 0}, "on_each_pair's_order": {"agree": 2, "disagree": 0, "too_close_to_tell": 1}, "mean_difference": 0.397, "mean_absolute_difference_as_percent_of_the_mean_size": 46.5, "mean_absolute_difference_in_changes_between_members_as_percent_of_their_mean_size": 19.3}, "B2GP-PLYP-D3(BJ) against ωB97M-V": {"on_each_member's_sign": {"agree": 3, "disagree": 0}, "on_each_pair's_order": {"agree": 2, "disagree": 0, "too_close_to_tell": 1}, "mean_difference": 0.25, "mean_absolute_difference_as_percent_of_the_mean_size": 29.3, "mean_absolute_difference_in_changes_between_members_as_percent_of_their_mean_size": 13.3}, "CCSD(T) against ωB97M-V": {"on_each_member's_sign": {"agree": 3, "disagree": 0}, "on_each_pair's_order": {"agree": 2, "disagree": 0, "too_close_to_tell": 1}, "mean_difference": 0.167, "mean_absolute_difference_as_percent_of_the_mean_size": 19.5, "mean_absolute_difference_in_changes_between_members_as_percent_of_their_mean_size": 15.6}}}, {"quantity": "the threshold at 0 K of dissociative ionisation, in eV", "methods_and_checks": ["A threshold is the least energy that an electron has to bring for the parts at rest, with no barrier or resonance calculated, and a negative one means that the step gives out energy. Single points in PySCF, in a triple-zeta basis with diffuse functions (quadruple zeta for CCSD(T)), on ωB97X-D3(BJ) structures, with a shared spin–orbit shift and, unless the value is vertical, zero-point energy. A member may never have been made. Each ion has the lowest form that any start reached. Other isomers weren't searched for, and may lie lower. The check that follows covers only the members that are marked as within it. On 16 measured thresholds of dissociative ionisation (of halomethanes, three hydrides and three carbonyls), ωB97M-V is off by a mean of 0.25 eV (2.1%), which passes the limit of 3% that was set beforehand, as do its trends."], "members": [{"member": "e⁻ + RuClBr → RuBr⁺ + Cl + 2 e⁻", "ωB97M-V": 11.96, "PBE0-D3(BJ)": 11.97, "r²SCAN-D4": 12.1, "B2GP-PLYP-D3(BJ)": 11.91, "CCSD(T)": 12.0}, {"member": "e⁻ + RuCl2Br → RuClBr⁺ + Cl + 2 e⁻", "ωB97M-V": 11.97, "PBE0-D3(BJ)": 11.97, "r²SCAN-D4": 12.09, "B2GP-PLYP-D3(BJ)": 11.95, "CCSD(T)": 11.99}, {"member": "e⁻ + RuCl3Br → RuCl2Br⁺ + Cl + 2 e⁻", "note": "The methods disagree on the spin of RuCl3Br: the quintet is lower in r²SCAN-D4, by up to 0.02 eV. The relaxed RuCl3Br is taken as the singlet in every method. The quintet of RuCl2Br⁺ lies too close to its triplet to be sure of its spin.", "ωB97M-V": 11.96, "PBE0-D3(BJ)": 11.78, "r²SCAN-D4": 11.72, "B2GP-PLYP-D3(BJ)": 11.78, "CCSD(T)": 11.76}], "agreement": {"margin": 0.05, "all methods": {"on_each_member's_sign": {"agree": 3, "disagree": 0}, "on_each_pair's_order": {"agree": 0, "disagree": 0, "too_close_to_tell": 3}}, "PBE0-D3(BJ) against ωB97M-V": {"on_each_member's_sign": {"agree": 3, "disagree": 0}, "on_each_pair's_order": {"agree": 0, "disagree": 0, "too_close_to_tell": 3}, "mean_difference": -0.0567, "mean_absolute_difference_as_percent_of_the_mean_size": 0.5, "mean_absolute_difference_in_changes_between_members_as_percent_of_their_mean_size": null}, "r²SCAN-D4 against ωB97M-V": {"on_each_member's_sign": {"agree": 3, "disagree": 0}, "on_each_pair's_order": {"agree": 0, "disagree": 0, "too_close_to_tell": 3}, "mean_difference": 0.00667, "mean_absolute_difference_as_percent_of_the_mean_size": 1.4, "mean_absolute_difference_in_changes_between_members_as_percent_of_their_mean_size": null}, "B2GP-PLYP-D3(BJ) against ωB97M-V": {"on_each_member's_sign": {"agree": 3, "disagree": 0}, "on_each_pair's_order": {"agree": 0, "disagree": 0, "too_close_to_tell": 3}, "mean_difference": -0.0833, "mean_absolute_difference_as_percent_of_the_mean_size": 0.7, "mean_absolute_difference_in_changes_between_members_as_percent_of_their_mean_size": null}, "CCSD(T) against ωB97M-V": {"on_each_member's_sign": {"agree": 3, "disagree": 0}, "on_each_pair's_order": {"agree": 0, "disagree": 0, "too_close_to_tell": 3}, "mean_difference": -0.0467, "mean_absolute_difference_as_percent_of_the_mean_size": 0.7, "mean_absolute_difference_in_changes_between_members_as_percent_of_their_mean_size": null}}}, {"quantity": "the threshold at 0 K of dissociative attachment, with the electron on what remains, in eV", "methods_and_checks": ["A threshold is the least energy that an electron has to bring for the parts at rest, with no barrier or resonance calculated, and a negative one means that the step gives out energy. Single points in PySCF, in a triple-zeta basis with diffuse functions (quadruple zeta for CCSD(T)), on ωB97X-D3(BJ) structures, with a shared spin–orbit shift and, unless the value is vertical, zero-point energy. A member may never have been made. Each ion has the lowest form that any start reached. Other isomers weren't searched for, and may lie lower. Thresholds of attachment aren't checked against measurements."], "members": [{"member": "e⁻ + RuClBr → RuBr⁻ + Cl", "ωB97M-V": 2.45, "PBE0-D3(BJ)": 2.56, "r²SCAN-D4": 2.62, "B2GP-PLYP-D3(BJ)": 2.41, "CCSD(T)": 2.38}, {"member": "e⁻ + RuCl2Br → RuClBr⁻ + Cl", "ωB97M-V": -0.44, "PBE0-D3(BJ)": -0.01, "r²SCAN-D4": 0.35, "B2GP-PLYP-D3(BJ)": -0.21, "CCSD(T)": -0.29}, {"member": "e⁻ + RuCl3Br → RuCl2Br⁻ + Cl", "note": "The methods disagree on the spin of RuCl3Br: the quintet is lower in r²SCAN-D4, by up to 0.02 eV. The relaxed RuCl3Br is taken as the singlet in every method. CCSD(T) is unsure, since its triples move it by 0.85 eV for this value.", "ωB97M-V": -1.48, "PBE0-D3(BJ)": -1.14, "r²SCAN-D4": -0.76, "B2GP-PLYP-D3(BJ)": -0.98, "CCSD(T)": -1.4}], "agreement": {"margin": 0.05, "all methods": {"on_each_member's_sign": {"agree": 2, "disagree": 1}, "on_each_pair's_order": {"agree": 3, "disagree": 0}}, "PBE0-D3(BJ) against ωB97M-V": {"on_each_member's_sign": {"agree": 2, "disagree": 0, "too_close_to_tell": 1}, "on_each_pair's_order": {"agree": 3, "disagree": 0}, "mean_difference": 0.293, "mean_absolute_difference_as_percent_of_the_mean_size": 20.1, "mean_absolute_difference_in_changes_between_members_as_percent_of_their_mean_size": 8.1}, "r²SCAN-D4 against ωB97M-V": {"on_each_member's_sign": {"agree": 2, "disagree": 1}, "on_each_pair's_order": {"agree": 3, "disagree": 0}, "mean_difference": 0.56, "mean_absolute_difference_as_percent_of_the_mean_size": 38.4, "mean_absolute_difference_in_changes_between_members_as_percent_of_their_mean_size": 15.8}, "B2GP-PLYP-D3(BJ) against ωB97M-V": {"on_each_member's_sign": {"agree": 3, "disagree": 0}, "on_each_pair's_order": {"agree": 3, "disagree": 0}, "mean_difference": 0.23, "mean_absolute_difference_as_percent_of_the_mean_size": 17.6, "mean_absolute_difference_in_changes_between_members_as_percent_of_their_mean_size": 13.7}, "CCSD(T) against ωB97M-V": {"on_each_member's_sign": {"agree": 3, "disagree": 0}, "on_each_pair's_order": {"agree": 3, "disagree": 0}, "mean_difference": 0.0533, "mean_absolute_difference_as_percent_of_the_mean_size": 6.9, "mean_absolute_difference_in_changes_between_members_as_percent_of_their_mean_size": 5.6}}}]}